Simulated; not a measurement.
{"formula": "Sr2AgGa7", "space_group": "P-4m2", "property": "plasma frequency and Fermi velocity", "method": {"name": "r²SCAN", "program": "The DFT code and BoltzTraP2 26.3.1", "known_error": "In our tests on 28 metals, its plasma frequencies missed the measured ones by 13% in the median and were mostly too high, most of all in the magnets Fe and FeSn, at 1.7 and 2.6 times the measured."}, "notes": ["BoltzTraP2 interpolated the bands from 4301 irreducible k-points. The sums over the Fermi surface are at 300 K, without spin–orbit coupling. The plasma frequency is Drude's, unscreened. All electrons are taken to have one mean free path λ, which isn't calculated. Correlations that make electrons heavier are left out."], "structure": {"cell": {"a": 4.406, "c": 10.839}, "sites": [["Sr", "2g", 0, 0.5, 0.2524], ["Ag", "1a", 0, 0, 0], ["Ga", "1b", 0.5, 0.5, 0], ["Ga", "1c", 0.5, 0.5, 0.5], ["Ga", "1d", 0, 0, 0.5], ["Ga", "2g", 0, 0.5, 0.6325], ["Ga", "2g", 0, 0.5, 0.8665]], "relaxed_in": "r²SCAN", "starting_structure": "a calculated one from the Alexandria database"}, "values": {"plasma_frequency_eV": 4.49, "rms_fermi_velocity_1e5_m_per_s": 7.26, "resistivity_times_mean_free_path_1e-16_ohm_m2": 19.1, "lowest_plasma_frequency_eV": 3.08, "highest_plasma_frequency_eV": 5.05, "resistivity_times_mean_free_path_along_best_axis_1e-16_ohm_m2": 15.6, "resistivity_times_mean_free_path_along_worst_axis_1e-16_ohm_m2": 34.8}, "ground_state": {"method": "r²SCAN", "program": "dft", "energy_above_hull_meV_per_atom": 1, "magnetic_order": "none"}, "notes_on_the_results": {"notes": ["The plasma frequency is 5.05 eV in the ab plane and 3.08 along c, with a root mean square of 4.49. On their own k-mesh, these sums have 0.31 states per eV and atom at the Fermi level.", "The resistivity times λ is 15.6 × 10⁻¹⁶ Ω m² in the ab plane and 34.8 along c, with a harmonic mean of 19.1."]}, "run_times": {"this_property": ["r²SCAN single point with band energies (10 atoms, 256 k-points, bands at 50 k-points): 30 s on 4 vCPUs (AMD EPYC).", "r²SCAN single point with band energies, 11 runs (10 atoms, 256 k-points): from 12 s (bands at 105 k-points) to 71 s (bands at 2,151 k-points) on 16 vCPUs (AMD EPYC), summing to 7.1 min.", "BoltzTraP2, band interpolation and Boltzmann transport, 5 runs (10 atoms, 4 bands): from 5 s (50 irreducible k-points) to 25 s (1,560 irreducible k-points) on 4 vCPUs (AMD EPYC), summing to 55 s.", "BoltzTraP2, band interpolation and Boltzmann transport (10 atoms, 4 bands, 4,301 irreducible k-points): 83 s on 32 vCPUs (Intel Xeon).", "Together these used 2.7 vCPU-hours."]}}